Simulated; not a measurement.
{"formula": "Na2ZnS2", "space_group": "Ibam", "property": "Bader charges", "method": {"name": "r²SCAN, with Bader's analysis of the density", "program": "our DFT code", "known_error": "In our tests on over 100 crystals, our DFT code's and VASP's mean charges of an element differed by 0.01 e in the median, and by about 0.3 e at most, in perchlorates, where our DFT code's match a calculation with all the electrons."}, "notes": ["A Bader charge is not an oxidation state: in a salt it's usually smaller, and in an alloy it also counts how the atoms share the space.", "Our own script averages the atoms' charges, and gives any maximum of the density on a bond between two like atoms of a non-metal or metalloid to those atoms.", "The remaining notes are on the crystal's structure and ground state.", "The gap in r²SCAN is typically 20 to 30% too narrow, by our tests."], "values": {"mean_charges_e": {"Na": 0.86, "Zn": 0.87, "S": -1.29}, "mean_basin_volumes_Å3": {"Na": 9.9, "Zn": 12.6, "S": 35.9}}, "structure": {"cell": {"a": 6.377, "b": 11.155, "c": 5.863}, "sites": [["Na", "8j", 0.1532, 0.3578, 0], ["Zn", "4a", 0, 0, 0.25], ["S", "8j", 0.2136, 0.1116, 0]], "relaxed_in": "r²SCAN", "starting_structure": "a calculated one from the Materials Project"}, "ground_state": {"method": "r²SCAN", "program": "our DFT code", "energy_above_hull_meV_per_atom": 10, "magnetic_order": "none"}, "run_times": {"this_property": ["Our DFT code, r²SCAN single point with Bader charges (10 atoms, 200 k-points): 15 s on 4 vCPUs (AMD EPYC)."]}}